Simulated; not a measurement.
{"formula": "CsRb2InP2", "space_group": "Ibam", "property": "spin–orbit splittings at the band edges", "method": {"name": "r²SCAN with spin–orbit coupling", "program": "dft", "known_error": "In our tests on 11 semiconductors with no atom heavier than tellurium, r²SCAN's split-off energies were typically 5% under the measured ones (in Carrier and Wei, arXiv:cond-mat/0403409), while its gaps are usually too narrow, and its spin splittings have had only one test against measurement (Sakano et al., arXiv:1205.3005)."}, "notes": ["The bands, and so the gap, were made self-consistent with spin–orbit coupling, with no atom moved.", "The crystal has an inversion, which with time reversal keeps every level twofold, so no band's spins are split."], "caution": "The crystal's structure or ground state is in some doubt; see the notes after the results.", "structure": {"cell": {"a": 8.314, "b": 14.567, "c": 7.001}, "sites": [["Cs", "4a", 0, 0, 0.25], ["Rb", "8j", 0.2027, 0.3196, 0], ["In", "4b", 0.5, 0, 0.25], ["P", "8j", 0.1724, 0.5944, 0]], "relaxed_in": "r²SCAN+rVV10", "starting_structure": "a calculated one from the Alexandria database"}, "values": {"r²SCAN_gap_without_the_coupling_eV": 0.96, "r²SCAN_gap_with_the_coupling_eV": 0.96, "valence_top_at": "Γ", "conduction_bottom_at": "Γ", "valence_spin_splitting_meV": 0, "valence_spin_splitting_coefficient_α_eV_Å": 0, "conduction_spin_splitting_meV": 0, "conduction_spin_splitting_coefficient_α_eV_Å": 0}, "ground_state": {"method": "r²SCAN+rVV10", "program": "dft", "energy_above_hull_meV_per_atom": 30, "magnetic_order": "none"}, "notes_on_the_results": {"notes": ["Without the coupling, neither edge is a threefold level that lies clear of the other bands, so no split-off energy is given.", "The remaining notes are on the crystal's structure and ground state.", "At its size, the gap in r²SCAN+rVV10 is typically 20 to 40% too narrow, by our tests, and can be under half the real one."]}, "run_times": {"this_property": ["r²SCAN single point, 2 runs (12 atoms): 21 s (24 k-points) and 33 s (120 k-points) on 4 vCPUs (Intel Xeon).", "r²SCAN single point with band energies (12 atoms, 72 k-points, bands at 54 k-points): 21 s on 16 vCPUs (Intel Xeon).", "r²SCAN single point with band energies, 2 runs (12 atoms, 72 k-points): 25 s (bands at 11 k-points) and 33 s (bands at 7 k-points) on 4 vCPUs (Intel Xeon).", "r²SCAN+SOC single point with band energies (12 atoms, 32 k-points, with a search for the band edges over many further k-points): 22 s on 16 vCPUs (Intel Xeon).", "Together these used 19 vCPU-minutes."]}}